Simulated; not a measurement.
{"formula": "CuInSe2", "space_group": "I-42d", "property": "point defect", "of": {"defect": "Se on In's site"}, "method": {"name": "HSE06 supercell at one k-point, with the atoms relaxed from where r²SCAN left them after a search in PBEsol, and corrected for its size, with r²SCAN's changes of energy in a larger supercell of 128 atoms", "program": "VASP 6.6.1, with our DFT code for the band gap and the permittivities, our DFT code for the step to the valence-band top and the gap's change on relaxing, and pydefect 0.10.1 for the correction", "known_error": "This sort of defect wasn't checked systematically, but donors' levels deeper than 0.1 eV were 0.3 eV from measured ones on average, and anion vacancies' 0.5 eV; those tests had no larger supercell, no relaxation in the hybrid and no host whose gap r²SCAN closes. Any check of this hybrid's levels against measurement, here or in the notes, used r²SCAN's step from the supercell's highest filled level to the valence-band top. None was repeated with the hybrid's own step, which is used here. That step is calculated in our DFT code, and is taken to be the same in VASP."}, "notes": ["Charges from +3 to −3 were calculated, in a supercell of 48 atoms whose images lie 10.9 Å apart. There, at one mean-value k-point, away from Γ, VASP relaxed 24 defect structures with PBEsol, and then, with r²SCAN, the best at each charge that the defect held. A relaxation stops, often at its first step in the second functional, once it is predicted to gain under 4 meV more in the first or 8 meV in the second, and that gain is counted. One that runs out of steps may have up to 50 meV left. The size correction (after Kumagai and Oba) uses a static permittivity of 14.3 to 14.7 by axis, from our DFT code's perturbation theory with r²SCAN. That functional gives this crystal next to no gap, so the permittivity is a rough one, from a coarse k-mesh that avoids the points of high symmetry.", "Only the nearest neighbours are listed, so longer bonds may be left out.", "The remaining notes are on the crystal's structure and ground state.", "r²SCAN puts Cu's and Ag's filled d levels too high, so such a compound's gap is typically 0.6 to 1.1 eV too narrow, and can close."], "caution": "Some of these results are doubtful; see the notes after them.", "structure": {"cell": {"a": 5.803, "c": 11.67}, "sites": [["Cu", "4a", 0, 0, 0], ["In", "4b", 0, 0, 0.5], ["Se", "8d", 0.2205, 0.25, 0.125]], "relaxed_in": "r²SCAN", "starting_structure": "a measured one from the Crystallography Open Database"}, "values": {"host_band_gap_eV": 0.85, "stable_charges": [1, 0, -1], "transition_levels": [{"charges": "+1/0", "above_valence_band_eV": 0.25, "below_conduction_band_eV": 0.6}, {"charges": "0/-1", "above_valence_band_eV": 0.49, "below_conduction_band_eV": 0.37}], "capture_of_a_carrier": {"charge_before": -1, "captures": "hole", "zero_phonon_line_eV": 0.49, "relaxation_energy_eV": 0.23, "mean_phonon_energy_meV": 13, "huang_rhys_factor": null, "classical_barrier_to_nonradiative_capture_eV": 0.07, "emission_peak_if_radiative_eV": null, "emission_width_at_300_K_eV": null}}, "ground_state": {"method": "r²SCAN", "program": "our DFT code", "energy_above_hull_meV_per_atom": 0, "magnetic_order": "none"}, "notes_on_the_results": {"notes": ["VASP then relaxed the perfect cell and five of the defect's structures in HSE06, on the same lattice. The perfect cell's atoms moved by up to 0.03 Å, which gained 0.13 eV, and the defect's structures were given the same moves beforehand. The valence-band top is the perfect cell's highest level, moved by HSE06's own step from its k-point to the true top. The gap of 0.85 eV is HSE06's by our DFT code on r²SCAN's structure, plus the 0.10 eV by which relaxing widened it in the crystal's own cell. The step from the perfect cell's highest filled level to the valence-band top is 0.33 eV, by two HSE06 runs in our DFT code: the relaxed perfect supercell at its one k-point, and the crystal's own cell on a k-mesh, with its atoms given that part of the supercell's moves which keeps the crystal's symmetry. Having only one k-point shifts that level, usually downwards through the exact exchange, and counting the step from it cancels that error.", "With r²SCAN, VASP also relaxed the states that are stable or nearly so in a larger supercell, of 128 atoms whose images lie 16.4 Å apart, and corrected them likewise. That changed their energies by −0.02 eV at +1, +0.04 eV at 0 and −0.02 eV at −1. HSE06 wasn't run in that cell, and its energies at those charges are given the same changes.", "As the Fermi level rises through the gap, the defect's charge goes from +1 to 0, then −1. (+1/0) lies 0.25 eV above the valence-band top and 0.60 eV below the conduction-band bottom. (0/−1) lies 0.49 eV above the valence-band top and 0.37 eV below the conduction-band bottom.", "Counting from the valence-band top, the study from r²SCAN's energies, in HSE06's gap of 0.75 eV on r²SCAN's structure, has (+1/0) at 0.40 eV; (0/−1) at 0.67 eV.", "At a charge of +1, it has 4 Se at 2.59 to 2.62 Å, where In had 4 Se at 2.60 Å. At a charge of 0, with one unpaired electron and 65% of the atoms' spin on two Se, it has 3 Se at 2.56 to 2.60 Å, where In had 4 Se at 2.60 Å, and lies 0.6 Å off the site. At a charge of −1, it has 3 Se at 2.53 to 2.61 Å, where In had 4 Se at 2.60 Å, and lies 0.9 Å off the site.", "The defect's own relaxation in HSE06 gained 0.05 eV at +1, 0.04 eV at 0, 0.06 eV at −1, 0.03 eV at −2 and 0.02 eV at −3.", "At a charge of −1 the defect can capture a hole from the valence-band top, which frees 0.49 eV. The atoms then move, and give 0.23 eV to phonons, so the emission peaks at 0.25 eV. Of that relaxation, 0.04 eV is the correction for the cell's size, mostly for the ions' polarisation beyond it. The motion and its forces are only those within the cell. By the forces that set off that motion, the phonons' mean energy is 13 meV, and so the Huang–Rhys factor is 18. That makes the band 0.13 eV wide at half its height in the cold, and 0.26 eV at 300 K. The two states' parabolas cross 0.07 eV up, which is the classical barrier to capture without light. Any error in HSE06's gap passes into these energies. Stiff modes rule the phonons' mean energy, and far softer ones may rule the atoms' motion, so that Huang–Rhys factor can't be trusted. By these energies so much of what the capture frees goes to phonons that it would hardly give light, so its peak and width are only for information. In our one test, HSE06 put the emission of C in GaN 0.6 eV too low.", "Not every starting structure settled in the search for a distortion that traps an electron at a charge of +1, so a lower state at a charge of 0 may have been missed."]}, "run_times": {"this_property": ["Our DFT code, r²SCAN single point (8 atoms, 75 k-points): 8 s on 4 vCPUs (AMD EPYC).", "Our DFT code, HSE06 single point with band energies, 2 runs (8 atoms, 75 k-points): 48 s (bands at 1 k-point) and 62 s (bands at 3 k-points) on 16 vCPUs (AMD EPYC).", "Our DFT code, HSE06 single point (8 atoms, 75 k-points): 34 s on 16 vCPUs (AMD EPYC).", "Our DFT code, r²SCAN single point with band energies (8 atoms, 5×5×5 k-mesh, bands at 4 k-points): 9 s on 4 vCPUs (AMD EPYC).", "Our DFT code, r²SCAN DFPT permittivity and Born charges with their ground state (8 atoms, 75 k-points): 13 min on 4 vCPUs (AMD EPYC).", "Our DFT code, r²SCAN DFPT Γ-point phonons with their ground state (8 atoms, 75 k-points): 11 min on 16 vCPUs (AMD EPYC).", "pydefect, finite-size charge corrections, 32 runs: 2 to 4 s each on 4 vCPUs, summing to 72 s.", "Our DFT code, HSE06 single point of the perfect supercell for the step to the valence-band top (48 atoms, 1 k-point): 32 s on 16 vCPUs (Intel Xeon).", "Our DFT code, HSE06 single point with band edges, on the relaxed atoms, for the step to the valence-band top (8 atoms, 125 k-points): 36 s on 16 vCPUs (Intel Xeon).", "Our DFT code, HSE06 single point with band edges for the step to the valence-band top (8 atoms, 125 k-points): 15 s on 16 vCPUs (Intel Xeon).", "Its runs, timed or not, include those on the perfect crystal, and the semilocal search for the defect's structures."]}}